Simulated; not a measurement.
{"film": "amorphous In–Ga–Zn oxide (In:Ga:Zn = 2:1:2)", "defect": "one added H", "method": "Plane-wave PAW DFT in VASP 6.6.1, with the potentials In_d, Ga_d_GW, Zn, O and H, at 450 eV, in a periodic amorphous cell of about 72 metal atoms, made self-consistent at the one k-point (¼, ¼, ¼). Each run begins with a rough one in PBEsol, which in a charged cell gives a BRMIX warning, as it starts from neutral atoms. Every run is a single point at a structure that r²SCAN relaxed in our DFT code, in a cell that a learned potential had quenched. A defect's structure is a minimum from a search about one site. It needn't be the lowest there, nor its charge the stable one. The cell has one defect for about 100 O, and a uniform background cancels any charge. Its O are matched to the perfect film's by the least movement, which also names any vacant site, and a distance from the defect is from the nearest of that site and its H. r²SCAN and LAK are meta-GGAs, and HSE06 is a screened hybrid. A shift is a core electron's binding energy, as XPS sees it, less its element's mean in the perfect cell. An initial-state shift has no hole, and is that of the depth of r²SCAN's 1s level, for the metals too. A shift with the hole comes from the cost in total energy of taking an electron from one atom's O 1s, In 3d, Ga 2p or Zn 2p shell and out of the cell, while the valence electrons relax, without spin, and the atoms and the other core electrons are held. That cost less the 1s level's depth is set against its mean over eight O, or two atoms of that metal, drawn at random from the perfect cell, and the difference is added to the initial-state shift. A defect's cell is aligned with the perfect one on the levels of the half of the atoms that lie furthest from the defect. The atoms described are any hydroxyl's O, the nearest metal to any H on metal and, where electrons are trapped, the nearby metal or pair of metals whose spheres gain most s electrons in r²SCAN. Beside an H, those must also match the metals that hold the electrons in our DFT code. If that leaves no O or no metal, the most changed one is added, which is that within 4 Å whose 1s level the defect moves most, up or down. In, Ga and Zn count as bonded to O within 2.65, 2.35 and 2.5 Å, and to H within 2.45, 2.2 and 2.25, and H to O within 1.3.", "film's_making": "The film is modelled by 7 cubic, periodic and stoichiometric cells of 161 atoms, with no surface and no hydrogen of their own. A learned potential cooled each from a melt, at 10 K/ps from 1,900 to 700 K, at no pressure. 1 more of this film's cells was dropped for beginning to crystallise. r²SCAN relaxed the cells to zero pressure, though a cube keeps a shear stress of about 1 GPa, and aged them: it put a vacancy (neutral, and +2) or a proton at each O, or a hydride beside each metal atom, relaxed, undid that and relaxed again, and kept any form that was over 0.04 eV lower with no O–O or metal–metal bond. A wider search can still find lower ones. A sputtered or ALD film isn't made so, and its structure may differ.", "known_errors": "An initial-state shift can have the wrong sign beside a defect: in our first 450 or so defects, r²SCAN's hole added 0.4 to 1.0 eV at a hydroxyl, and took 0.3 to 1.0 eV from a metal with trapped electrons, 0.2 ± 0.1 from a hydride's metal and 0.1 ± 0.2 from an O beside a vacancy. Beside a charged defect that was alone, with no free carriers, the shifts would be roughly 0.2 eV higher for each positive charge and lower for each negative one, which can be 100% of them, and that isn't added. The few drawn atoms leave the zero of the shifts with a hole unsure by about 0.04 eV, or 8% of a shift of 0.5 eV. In five defects' cells, a cutoff of 600 eV or four k-points moved r²SCAN's shifts by at most 0.01 eV, or 2% of their mean size. Between gases, such shifts were within about 5% of those of PySCF with all electrons, though each metal had only two or three gases. No larger cell was tried, and no second code has repeated a film.", "lab_check": "Against hydroxyls' measured O 1s shifts in eight crystalline hydroxides and oxyhydroxides, r²SCAN's were 14% (0.16 eV) off on average, mostly too small, which passes our bar of 25%. LAK's and HSE06's were 12% off. In amorphous InGaZnO₄, ZnGa₂O₄ and ZnAl₂O₄, seven separations of O 1s from a metal's line, less the same in that metal's own oxide, were 92% (0.23 eV) off in r²SCAN, which misses that bar, though the sources themselves scatter by 0.1 to 0.3 eV. The shifts of metal–metal bonds in GaSe and InSe had the right sign and were 33% too small, but are too few for a test. No shift at a vacancy or a hydride was checked.", "series": "XPS shifts: added H atoms in amorphous In–Ga–Zn oxide (In:Ga:Zn = 2:1:2)", "cell": {"name": "cell 3, site 116", "atoms_with_no_defect": "In28 Ga14 Zn28 O91", "side_Å": 12.62, "film's_density_g/cm³": 6.03}, "charge": "−1", "hydrogen_is": "H on metal", "atoms_within_4_Å_of_the_defect_or_described_below,_by_their_numbers_in_this_cell,_xyz_in_Å": "H 161: 0.00 0.00 0.00; Zn 59: 0.98 0.99 0.97; In 1: -0.56 -1.68 0.41; O 120: -0.15 2.38 0.20; O 116: 0.23 -1.50 -1.91; In 21: 1.19 0.48 -2.08; O 79: 2.45 1.01 -0.50; O 105: -2.75 0.45 -0.32; O 121: 1.41 -1.94 1.52; O 133: -1.22 -1.32 2.33; O 101: -0.62 1.37 -2.58; In 17: -1.91 2.19 -1.04; O 144: 1.07 0.66 2.88; O 73: -2.48 -2.52 -0.16; Zn 66: -0.89 0.25 3.47; Ga 36: -3.28 -1.12 -1.02; O 125: 0.11 -3.65 -0.17; Ga 41: -0.95 -1.37 -3.31; Zn 57: 3.18 -1.85 0.84", "about_this_form": ["This form came from a search for H on metal, which usually isn't the lowest at this charge: in r²SCAN a hydroxyl beside a metal–metal bond is often lower."], "atoms": [{"line": "O 1s of atom 105", "is": "the most changed O within 4 Å", "neighbours_(and_how_many_O_each_metal_has)": "Ga at 1.80 Å (4 O), Zn at 2.04 Å (5 O), In at 2.07 Å (6 O)", "from_the_defect_Å": 2.8, "in_the_perfect_film": "Ga at 1.84 Å (4 O), In at 2.12 Å (6 O), In at 2.20 Å (6 O)", "moved_from_there_Å": 0.74, "initial-state_shift_in_r²SCAN_eV": -0.95, "of_which_the_change_from_the_perfect_film_eV": -0.44, "shift_with_the_hole_eV": {"r²SCAN": -0.84, "LAK": -0.86, "HSE06": -0.88}}, {"line": "Zn 2p of atom 59", "is": "the nearest metal to an H on metal", "neighbours": "O at 1.94, 1.95 and 2.08 Å; H at 1.70 Å; nearest metal Zn at 2.75 Å", "from_the_defect_Å": 1.7, "in_the_perfect_film": "O at 1.95, 1.96, 2.00 and 2.20 Å; nearest metal Zn at 2.64 Å", "moved_from_there_Å": 0.28, "initial-state_shift_in_r²SCAN_eV": 0.41, "of_which_the_change_from_the_perfect_film_eV": 0.3, "shift_with_the_hole_eV": {"r²SCAN": 0.07, "LAK": 0.02, "HSE06": 0.05}}], "other_atoms_within_4_Å": {"columns": "the atom (and its neighbours), its distance from the defect in Å, its initial-state shift in r²SCAN, and the change in that from the perfect film, in eV", "rows": ["In 1 (5 O and 1 H, was 6 O) 1.81 -0.14 0.25", "O 120 (In2Zn) 2.39 -0.75 -0.11", "O 116 (In3Ga) 2.44 0.39 -0.04", "In 21 (5 O and 1 H, was 5 O) 2.44 0.13 -0.14", "O 79 (In3Zn) 2.70 0.29 0.13", "O 121 (In3Zn, was In2Zn2) 2.84 -0.51 -0.31", "O 133 (In2Zn) 2.94 -0.68 -0.30", "O 101 (In3) 2.99 -0.09 0.07", "In 17 (6 O) 3.09 -0.74 -0.23", "O 144 (InZn3) 3.14 -0.21 -0.12", "O 73 (InGaZn) 3.54 -0.41 0.12", "Zn 66 (4 O) 3.59 -0.56 -0.10", "Ga 36 (4 O) 3.61 -0.42 -0.28", "O 125 (In3Zn) 3.65 0.42 -0.08", "Ga 41 (4 O) 3.70 0.39 0.13", "Zn 57 (4 O) 3.77 0.08 -0.18"]}, "initial-state_shifts_in_r²SCAN_of_the_cell's_91_O": {"mean_change_from_the_perfect_film_of_the_10_within_4_Å_eV": -0.11, "greatest_eV": {"here": 0.57, "at_the_same_sites_in_the_perfect_film": 0.59}, "number_over_+0.8_eV": {"here": 0, "at_the_same_sites_in_the_perfect_film": 0}}, "rough_addition_to_the_shifts_beside_the_defect_if_it_were_alone,_with_no_background_or_free_carriers,_as_a_point_charge_in_the_film's_calculated_static_permittivity_eV": -0.2, "mean_seconds_for_one_hole_on_16_vCPUs,_with_the_last_two_starting_from_r²SCAN's_orbitals": {"the start in PBEsol": 227, "r²SCAN": 417, "LAK": 471, "HSE06": 2643}, "run_times": ["r²SCAN ground state, with core levels and field gradients, in VASP, 2 runs (161 to 162 atoms): 406 to 564 s each on 16 vCPUs (AMD EPYC).", "single points with a core hole in r²SCAN, then LAK, then HSE06, in VASP, 2 runs (162 atoms): 3,107 to 4,412 s each on 16 vCPUs (AMD EPYC).", "LAK ground state, with core levels and field gradients, in VASP (162 atoms): 701 s on 16 vCPUs (AMD EPYC).", "HSE06 ground state, with core levels and field gradients, in VASP (162 atoms): 3,948 s on 16 vCPUs (AMD EPYC)."]}